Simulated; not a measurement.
{"formula": "ZrVTe4", "space_group": "P2/m", "property": "one free layer's structure and bands, and the energy to peel it off the crystal", "method": {"name": "r²SCAN+rVV10", "program": "dft", "known_error": "Layers with moments or a Hubbard U are all but untested against measurement, and in our tests of r²SCAN+rVV10 on others its exfoliation energies lay within the wide scatter of measurements for three crystals and 35% under the one measurement for a fourth, and of gapless layers only graphene has been compared, whose work function it put 0.3 eV too low."}, "notes": ["The layer's values leave out spin–orbit coupling.", "The free layer keeps the order of spins that it has within the crystal, and no other was tried.", "r²SCAN can give a metal moments that the real one lacks, so the layer's may be false, and so may the bands that it has with them.", "The shortest contact between the crystal's layers is Te–Te.", "The layer was relaxed with about 14 Å of vacuum between its images, keeping its symmetry, and wasn't tested for distortions or unstable vibrations. Its cell is converged to about 0.3% by its stress, with any steps made between relaxations in fixed cells.", "The space group and the ground state are the bulk crystal's, as are the sizes of the errors in the later notes, though their warnings about the method hold for the layer too.", "The remaining notes are on the crystal's structure and ground state.", "r²SCAN+rVV10 can give a metal moments that are too large, or that the real one lacks, and can choose the wrong order."], "values": {"exfoliation_energy_meV_per_Å2": 23.0, "exfoliation_energy_meV_per_atom": 98, "layer_band_gap_eV": 0.0, "layer_states_at_fermi_level_per_eV_per_atom": 0.36, "layer_work_function_eV": 5.22, "layer_magnetic_order": "ferromagnetic", "layer_net_moment_μB_per_formula_unit": 1.48, "layer_thickness_between_outermost_nuclei_Å": 3.62, "layer_strain_when_freed_percent": {"least": -1.0, "greatest": -0.6}, "layer_spacing_in_the_crystal_Å": 6.63, "shortest_contact_between_layers_Å": 3.84}, "structure": {"free_layer": {"layer_group_in_its_standard_setting": "p2/m11", "cell": {"a": 3.796, "b": 6.608, "gamma": 90.0}, "columns": ["element", "x", "y", "height_Å", "moment_within_its_sphere_μB"], "atoms": [["Zr", 0.0, 0.0, 0.0, 0.04], ["V", 0.5, 0.5, 0.0, 1.72], ["Te", 0.5, 0.8233, -1.809, -0.05], ["Te", 0.0, 0.3481, -1.723, -0.11], ["Te", 0.0, 0.6519, 1.723, -0.11], ["Te", 0.5, 0.1767, 1.809, -0.05]], "relaxed_in": "r²SCAN+rVV10"}, "bulk_crystal": {"cell": {"a": 6.677, "b": 3.819, "c": 6.633, "beta": 90.16}, "sites": [["Zr", "1a", 0, 0, 0], ["V", "1e", 0.5, 0.5, 0], ["Te", "2m", 0.3467, 0, 0.7443], ["Te", "2n", 0.1777, 0.5, 0.2694]], "relaxed_in": "r²SCAN+rVV10", "starting_structure": "a calculated one, made by putting other elements into a structure from the Materials Project or the Crystallography Open Database and relaxing it with the learned potential PET-OMat"}}, "ground_state": {"method": "r²SCAN+rVV10", "program": "dft", "energy_above_hull_meV_per_atom": 74, "magnetic_order": "ferromagnetic"}, "run_times": {"this_property": ["r²SCAN+rVV10 single point, 12 runs (6 atoms, spin-polarised): from 12 s (135 k-points, cell with vacuum) to 81 s (1,350 k-points) on 16 vCPUs (AMD EPYC), summing to 9.7 min.", "r²SCAN+rVV10 relaxation in a fixed cell, 4 runs (6 atoms, 135 k-points, spin-polarised, cell with vacuum): from 19 s to 22 s (both of those: 4 steps) on 16 vCPUs (AMD EPYC), summing to 81 s.", "r²SCAN+rVV10 single point with band energies (6 atoms, 135 k-points, bands at 162 k-points, spin-polarised, cell with vacuum): 24 s on 16 vCPUs (AMD EPYC).", "Together these used 3.0 vCPU-hours."]}}